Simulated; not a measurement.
{"compound": "Al2(C11H23NO3)2(Me)2", "formula": "C24H52Al2N2O6", "g_per_mol": 518.7, "ligands_with_charges_guessed_from_their_bond_lengths": {"C11H23NO3": "COCCN(CC(C)(C)[O-])CC(C)(C)[O-], bound by 1 N and 2 O to 2 metal atoms", "Me": "[CH3-], bound by 1 C"}, "crystal": "The start is a measured structure (at 296 K, Kim et al., 2014, doi:10.1021/om500257j; COD 4083482). As it's used here, it's in P-1 and is made of molecules, with 1 C24H52Al2N2O6 in a primitive cell.", "method": "Plane-wave PAW DFT in VASP 6.6.1, at 520 eV, without spin–orbit coupling. rev-vdW-DF2 relaxed the crystal, with its cell and in its starting symmetry unless a mode at Γ proved clearly unstable, and the free molecule. r²SCAN-D4, r²SCAN+rVV10 and, in all but the dearest crystals, PBE0-D4 are single points on those structures. The compound is taken to stay this crystal and to evaporate whole: melting, other crystal forms, the loss of a ligand and decomposition weren't calculated, so a value doesn't show that it can be sublimed. Each molecule is in a cube that keeps it over 9 Å from its images, with a dipole correction. The crystal's k-mesh is 2×2×2 for its energies, in a primitive cell of 8.6×8.7×9.5 Å. PBE0's exact exchange is cut off at 7 Å in both phases. No other size of molecule was tried in the vapour. Every method shares rev-vdW-DF2's harmonic vibrations. The crystal has no thermal expansion or disorder, which overstates the entropy of sublimation and the pressure. The gas is ideal, with one conformer and any mirror image. Above its melting point the real pressure is the liquid's, which is lower. The vibrations come from finite differences, of 0.007 Å in the gas and 0.007 Å in the crystal, in a cell of 172 atoms at one k-point, with Phonopy and no dipole–dipole correction. Imaginary modes count as real, and none as under 8 cm⁻¹. By our own approximation, each group that can turn has a weak further spring, so that its entropy tends to a free rotor's and doesn't grow without limit.", "known_errors": ["In a check against measurements, rev-vdW-DF2 met our marks for enthalpies and temperatures, but missed our mark for changes between like compounds. They're mostly halides, carbonyls, cyclopentadienyls and β-diketonates, with no amide or alkoxide. Some vibrations, single points and gases' shapes were redone after its first scores.", "On 69 measured crystals the enthalpy's mean error was 13% in rev-vdW-DF2, 13% in r²SCAN-D4, 19% in r²SCAN+rVV10 and 11% in PBE0-D4, with biases of +8%, +3%, +17% and +3%. Part of that is the measurements', as two of one compound differ by 13% on average, in the 39 that have several. In rev-vdW-DF2 the change between 92 like pairs was off by 14 kJ/mol (81% of its mean size), with the right sign in 40 of the 53 changes of 10 kJ/mol or more.", "On 29, the kelvins at which a measured pressure is reached were off by 8%, 12%, 8% and 12%, in that order of methods, and the pressures by a mean 1.0, 1.6, 1.0 and 1.7 powers of ten. For the 16 metal-organics, hypothetical packings included, log10 of the calculated pressure over the measured one averaged +1.2, +1.9, +0.1 and +2.4, and 9 M(acac)3's entropies of sublimation were 12 to 20% too high, which r²SCAN+rVV10's high enthalpies offset.", "Hypothetical packings were off by 24% in 25 enthalpies and 15% in 6 temperatures, in rev-vdW-DF2. The worst temperature, ZrBr4's, was off by -44%.", "A second DFT program, our DFT code, repeated 44 early crystals' static energies on the same structures. It differed by a mean 1.5% in r²SCAN+rVV10, but was always lower in rev-vdW-DF2: by 4 to 7% for compounds with carbon, and by up to 18% for halides.", "In small crystals, 680 eV (six tested) or finer grids (five) moved the static energies by 0.6% at most. Another 3 Å on the least vacuum and the mesh's least repeat (eleven) moved them by up to 0.3%, or 2% in SbI3. A larger cell for the vibrations moved six crystals' entropies by up to 1.6%, and their lowest optical modes by up to 7%, but in 39 whose first cell had forces of over 0.04 eV/Å it moved the entropy by up to 6%, and in 17 of those a low mode by 10 to 58%. ", "For a random 30 early molecules of over 35 atoms, a longer search of the gas's shapes, from another seed, gained at most 0.6 kJ/mol (0.3% of the static energy). "], "spin": {"net_unpaired_electrons": "0", "about": "No other spin of the crystal's own molecule was calculated. The monomer's spin was chosen separately."}, "sublimation": [{"change": "Al2(C11H23NO3)2(Me)2, crystal → Al2(C11H23NO3)2(Me)2, gas", "static_energy_kJ_per_mol": {"rev-vdW-DF2": 193.3, "r²SCAN-D4": 172.9, "r²SCAN+rVV10": 204.7, "PBE0-D4": 156.4, "range": "48.3 kJ/mol, 27% of their mean size"}, "enthalpy_at_298_K_kJ_per_mol": {"rev-vdW-DF2": 186.9, "r²SCAN-D4": 166.5, "r²SCAN+rVV10": 198.3, "PBE0-D4": 150.0, "range": "48.3 kJ/mol, 28% of their mean size"}, "entropy_at_298_K_and_1_bar_J_per_mol_K": 302, "zero_point_change_kJ_per_mol": -7.7}, {"change": "1/2 Al2(C11H23NO3)2(Me)2, crystal → AlC12H26NO3 (the monomer), gas", "static_energy_kJ_per_mol": {"rev-vdW-DF2": 178.9, "r²SCAN-D4": 172.6, "r²SCAN+rVV10": 189.6, "PBE0-D4": 166.0, "range": "23.6 kJ/mol, 13% of their mean size"}, "enthalpy_at_298_K_kJ_per_mol": {"rev-vdW-DF2": 172.8, "r²SCAN-D4": 166.4, "r²SCAN+rVV10": 183.4, "PBE0-D4": 159.9, "range": "23.5 kJ/mol, 14% of their mean size"}, "entropy_at_298_K_and_1_bar_J_per_mol_K": 241, "zero_point_change_kJ_per_mol": -5.7}], "vapour_pressure_over_the_crystal": {"°C": [25, 200, 250, 300], "log10_Pa": {"r²SCAN-D4": [-8.4, 2.3, 4.0, 5.5], "r²SCAN+rVV10": [-13.8, -1.2, 0.9, 2.6], "PBE0-D4": [-5.5, 4.1, 5.7, 7.0]}, "K_at_which_it_is_133_Pa_(1_Torr)": {"rev-vdW-DF2": 526, "r²SCAN-D4": 468, "r²SCAN+rVV10": 559, "PBE0-D4": 421, "range": "138 K, 28% of their mean size"}, "share_of_the_molecules_there": {"Al2(C11H23NO3)2(Me)2": {"rev-vdW-DF2": 0.98, "r²SCAN-D4": 1.0, "r²SCAN+rVV10": 0.98, "PBE0-D4": 1.0}}}, "parts_of_the_first_static_energy_kJ_per_mol": {"parting_the_rigid_molecules_in_rev-vdW-DF2": 204.4, "their_relaxing_in_the_gas_in_rev-vdW-DF2": -11.1, "the_D4_term_of_r²SCAN-D4": 112.9, "the_D4_term_of_PBE0-D4": 178.7}, "in_rev-vdW-DF2": {"mean_bonds_Å": {"measured": {"Al–O": 1.834, "Al–C": 1.976, "Al–N": 2.28}, "relaxed_crystal": {"Al–O": 1.855, "Al–C": 1.987, "Al–N": 2.296}, "gas": {"Al–O": 1.846, "Al–C": 1.986, "Al–N": 2.304}}, "crystal": {"density_g_per_cm3": 1.262, "short_contacts_between_molecules_Å": {"H···H": 2.18, "C···H": 2.85, "C···C": 3.49, "Al···C": 4.38}, "lowest_optical_modes_at_Γ_cm-1": "59 63 66 77 79 80 82 85 96 103 104 108", "space_group": "P-1", "hall_symbol": "-P 1", "cell_Å_and_degrees": [8.556, 8.689, 9.455, 77.55, 87.629, 83.74], "fractional_sites": "Al 0.4920 0.0127 0.6546; O 0.7526 0.5143 0.0379; O 0.5976 0.1615 0.6975; O 0.5807 0.8810 0.5356; N 0.6633 0.8455 0.8126; C 0.8680 0.4337 0.1399; C 0.8604 0.1085 0.6017; C 0.8147 0.2414 0.8112; C 0.5120 0.6186 0.6431; C 0.7537 0.6571 0.4859; C 0.6955 0.6660 0.0668; C 0.7574 0.1181 0.7370; C 0.6468 0.7219 0.5975; C 0.5875 0.7597 0.9474; C 0.7660 0.9586 0.8492; C 0.7462 0.7361 0.7255; C 0.2894 0.9675 0.7572; H 0.9705 0.5023 0.1349; H 0.9059 0.3188 0.1118; H 0.8190 0.4127 0.2520; H 0.8212 0.0235 0.5434; H 0.9847 0.0732 0.6302; H 0.8511 0.2257 0.5272; H 0.8239 0.3536 0.7321; H 0.9322 0.2001 0.8576; H 0.7327 0.2655 0.8984; H 0.4336 0.6638 0.7235; H 0.5567 0.4947 0.6891; H 0.4424 0.6222 0.5469; H 0.6844 0.6488 0.3929; H 0.8086 0.5372 0.5336; H 0.8476 0.7338 0.4475; H 0.7965 0.7312 0.0802; H 0.6267 0.6504 0.1699; H 0.5085 0.6794 0.9192; H 0.5137 0.8493 0.9936; H 0.8893 0.9050 0.8652; H 0.7219 0.9859 0.9530; H 0.7781 0.6184 0.7947; H 0.8555 0.7855 0.6809; H 0.2972 0.8866 0.8642; H 0.2167 0.9142 0.6906; H 0.2211 0.0784 0.7727"}, "gas": {"Al2(C11H23NO3)2(Me)2": {"search": "The learned potential OrbMol-v2 relaxed 40 shaken starts, with any groups turned, and no other isomer tried. DFT relaxed the shape that it has in the crystal's start, and the potential's lowest. They ended within 0.3 kJ/mol.", "ligand_atoms_at_bonding_distance": "Al has 1 C and 1 N and 3 O (×2)", "dipole_D": 0.0, "symmetry_within_0.3_Å": {"symmetry_number": 1}, "lowest_modes_cm-1": "17 22 24 38 50 59 70 76 80 82 86 93", "structure_Å": "Al 0.139 1.465 0.104; Al -0.139 -1.465 -0.104; O -3.558 4.087 2.867; O 3.558 -4.087 -2.867; O 1.474 1.956 1.155; O -1.474 -1.956 -1.155; O -0.957 0.084 0.676; O 0.957 -0.084 -0.676; N -1.143 2.571 1.666; N 1.143 -2.571 -1.666; C -4.146 5.002 3.784; C 4.146 -5.002 -3.784; C 1.184 0.955 3.337; C 2.356 3.146 3.042; C -1.184 -0.955 -3.337; C -2.356 -3.146 -3.042; C -3.249 0.654 0.164; C -2.710 -0.882 2.059; C 3.249 -0.654 -0.164; C 2.710 0.882 -2.059; C -2.532 4.697 2.088; C 2.532 -4.697 -2.088; C 1.226 2.255 2.512; C -1.226 -2.255 -2.512; C -2.239 0.342 1.275; C 2.239 -0.342 -1.275; C -1.931 3.701 1.105; C 1.931 -3.701 -1.105; C -0.092 3.072 2.588; C 0.092 -3.072 -2.588; C -2.008 1.510 2.258; C 2.008 -1.510 -2.258; C -0.332 2.579 -1.471; C 0.332 -2.579 1.471; H -3.393 5.395 4.494; H -4.918 4.454 4.339; H -4.612 5.855 3.254; H 3.393 -5.395 -4.494; H 4.918 -4.454 -4.339; H 4.612 -5.855 -3.254; H 0.945 1.148 4.396; H 2.171 0.470 3.286; H 0.452 0.245 2.927; H 3.307 2.595 3.005; H 2.174 3.459 4.084; H 2.453 4.044 2.412; H -0.452 -0.245 -2.927; H -0.945 -1.148 -4.396; H -2.171 -0.470 -3.286; H -3.307 -2.595 -3.005; H -2.174 -3.459 -4.084; H -2.453 -4.044 -2.412; H -2.895 1.467 -0.485; H -4.227 0.935 0.588; H -3.367 -0.241 -0.466; H -2.835 -1.740 1.380; H -3.682 -0.675 2.534; H -1.989 -1.154 2.843; H 2.895 -1.467 0.485; H 4.227 -0.935 -0.588; H 3.367 0.241 0.466; H 1.989 1.154 -2.843; H 2.835 1.740 -1.380; H 3.682 0.675 -2.534; H -1.760 5.127 2.757; H -2.956 5.538 1.498; H 1.760 -5.127 -2.757; H 2.956 -5.538 -1.498; H -2.738 3.283 0.488; H -1.267 4.264 0.431; H 2.738 -3.283 -0.488; H 1.267 -4.264 -0.431; H -0.469 3.149 3.626; H 0.164 4.089 2.248; H 0.469 -3.149 -3.626; H -0.164 -4.089 -2.248; H -2.964 1.930 2.602; H -1.484 1.108 3.137; H 2.964 -1.930 -2.602; H 1.484 -1.108 -3.137; H -1.402 2.834 -1.555; H -0.064 2.078 -2.415; H 0.217 3.539 -1.459; H 1.402 -2.834 1.555; H 0.064 -2.078 2.415; H -0.217 -3.539 1.459"}, "AlC12H26NO3 (the monomer)": {"search": "The learned potential OrbMol-v2 relaxed 40 shaken starts, with its groups turned and its ligands swung about the metal. DFT relaxed the shape that it has in the crystal's start, and the potential's lowest. They ended within 0.3 kJ/mol. The potential then pulled loose donor atoms onto the metal, and searched again if that helped. DFT relaxed the result, which gained under 0.3 kJ/mol, if anything. A longer search with the potential, from another seed, then proposed a form. DFT relaxed that, which lowered it by 9.9 kJ/mol.", "net_unpaired_electrons": 0, "ligand_atoms_at_bonding_distance": "Al has 1 C and 1 N and 3 O", "dipole_D": 6.49, "symmetry_within_0.3_Å": {"symmetry_number": 1, "is_chiral": true}, "lowest_modes_cm-1": "39 64 75 84 120 138 154 163 191 208 217 222", "structure_Å": "Al -0.905 -0.709 0.055; O -0.600 -0.626 -2.015; O 0.395 -1.734 0.678; O -1.474 0.809 0.750; N 0.998 0.705 -0.266; C -1.210 -1.637 -2.851; C 1.276 -0.683 2.665; C 2.632 -2.311 1.326; C -1.511 2.807 -0.583; C -1.176 2.898 1.894; C 0.734 -0.289 -2.470; C 1.573 -1.208 1.249; C -0.892 2.083 0.627; C 1.166 0.942 -1.703; C 2.101 -0.092 0.304; C 0.653 1.917 0.498; C -2.515 -1.856 0.003; H -0.641 -2.579 -2.780; H -1.222 -1.277 -3.891; H -2.226 -1.787 -2.481; H 0.456 0.050 2.652; H 2.165 -0.222 3.128; H 0.952 -1.526 3.295; H 2.284 -3.112 1.996; H 3.592 -1.927 1.708; H 2.794 -2.747 0.328; H -2.585 2.956 -0.396; H -1.425 2.199 -1.497; H -1.046 3.791 -0.761; H -2.260 3.042 2.007; H -0.692 3.889 1.856; H -0.807 2.358 2.780; H 0.699 -0.089 -3.554; H 1.395 -1.155 -2.285; H 2.212 1.200 -1.970; H 0.530 1.788 -1.998; H 2.844 0.560 0.803; H 2.616 -0.595 -0.530; H 1.126 2.818 0.059; H 1.064 1.793 1.509; H -2.869 -1.942 1.045; H -2.338 -2.887 -0.350; H -3.361 -1.437 -0.569"}}}, "run_times": ["r²SCAN single point on a molecule, to choose its spin, in VASP (86 atoms): 65 s on 32 vCPUs (AMD EPYC).", "rev-vdW-DF2 relaxation of a crystal and its cell in VASP (86 atoms): 702 s on 16 vCPUs (Intel Xeon).", "rev-vdW-DF2 force constants of a crystal by finite differences in VASP, 3 runs (172 atoms): 3,547 to 5,160 s each on 16 vCPUs (AMD EPYC, Intel Xeon).", "phonons and free energies from the force constants, in Phonopy (86 atoms): 4 s on 4 vCPUs (Intel Xeon).", "single points on a crystal, up to r²SCAN+rVV10, in VASP (86 atoms): 294 s on 16 vCPUs (AMD EPYC).", "single points on a crystal, up to PBE0, in VASP (86 atoms): 2,126 s on 16 vCPUs (AMD EPYC).", "rev-vdW-DF2 single point on a molecule in its crystal's shape, in VASP (86 atoms): 169 s on 32 vCPUs (AMD EPYC).", "a search of a molecule's shapes, with the learned potential OrbMol-v2, 4 runs (43 to 86 atoms): 102 to 579 s each on 8 vCPUs (AMD EPYC).", "rev-vdW-DF2 relaxation of a molecule in VASP, 2 runs (86 atoms): 550 to 1,216 s each on 32 vCPUs (AMD EPYC).", "rev-vdW-DF2 force constants of a molecule by finite differences in VASP, 12 runs (86 atoms): 900 to 1,899 s each on 32 vCPUs (AMD EPYC, Intel Xeon).", "single points on a molecule, up to r²SCAN+rVV10, in VASP (86 atoms): 482 s on 32 vCPUs (AMD EPYC).", "single points on a molecule, up to PBE0, in VASP (86 atoms): 611 s on 32 vCPUs (AMD EPYC).", "r²SCAN single point on a molecule, to choose its spin, in VASP (43 atoms): 43 s on 16 vCPUs (AMD EPYC).", "rev-vdW-DF2 relaxation of a molecule in VASP, 4 runs (43 atoms): 345 to 730 s each on 16 vCPUs (Intel Xeon).", "rev-vdW-DF2 force constants of a molecule by finite differences in VASP, 6 runs (43 atoms): 1,896 to 3,347 s each on 16 vCPUs (AMD EPYC, Intel Xeon).", "single points on a molecule, up to r²SCAN+rVV10, in VASP (43 atoms): 365 s on 16 vCPUs (Intel Xeon).", "single points on a molecule, up to PBE0, in VASP (43 atoms): 671 s on 16 vCPUs (AMD EPYC)."]}